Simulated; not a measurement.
{"formula": "LaCu2F6", "space_group": "C2/m", "property": "magnetic ground state among collinear orders", "method": {"name": "r²SCAN", "program": "dft", "known_error": "On oxides and halides that come out as metals without a U in our tests, it told rightly whether a magnet has a net moment or is an antiferromagnet in 25 of 44, and gave moments to 32 of 38 that have no magnetic order. Its competing phases and elements may have used any of our builds. Put on one zero, their energies agreed within 0.13 meV per atom in nine of ten, but about one magnetic run in fifty ended in another state."}, "notes": ["The moments are spins alone, and a site's is that within a sphere whose radius is about 0.4 of its atom's shortest bond.", "A label such as F2 counts that element's sites, in the structure's order.", "Without a U, r²SCAN can turn an insulating oxide or halide with moments into a metal.", "r²SCAN can give a metal moments that are too large, or that the real one lacks, and can choose the wrong order."], "caution": "Some of these results are doubtful; see the notes after them.", "structure": {"cell": {"a": 10.878, "b": 4.073, "c": 7.447, "beta": 126.34}, "sites": [["La", "2a", 0, 0, 0], ["Cu", "4i", 0.1785, 0, 0.6179], ["F", "4i", 0.0046, 0, 0.6893], ["F", "4i", 0.2703, 0, 0.3536], ["F", "4i", 0.3569, 0, 0.9351]], "relaxed_in": "r²SCAN", "starting_structure": "a calculated one from the Alexandria database"}, "values": {"magnetic_order": "ferromagnetic", "kind_of_order_is_decided_in_this_method": false, "net_moment_μB_per_formula_unit": 1.0, "magnetisation_T": 0.088, "site_moments_μB": {"Cu": 0.43, "F2": 0.04}, "spin_polarisation_at_fermi_level_percent": -100, "whole_band_gap_of_the_insulating_spin_eV": 3.31, "list_of_orders": [{"order": "spins opposed in none of the Cu–Cu pairs at 3.18 Å, all at 3.59 Å, none at 4.07 Å and none at 5.33 Å", "energy_meV_per_magnetic_atom": -0.2}, {"order": "spins opposed in none of the Cu–Cu pairs at 3.18 Å, none at 3.59 Å, none at 4.07 Å and all at 5.33 Å", "energy_meV_per_magnetic_atom": 0.0}, {"order": "parallel spins", "energy_meV_per_magnetic_atom": 0}, {"order": "spins opposed in all of the Cu–Cu pairs at 3.18 Å, all at 3.59 Å, none at 4.07 Å and none at 5.33 Å", "energy_meV_per_magnetic_atom": 0.0}, {"order": "spins opposed in none of the Cu–Cu pairs at 3.18 Å, half at 3.59 Å, all at 4.07 Å and half at 5.33 Å", "energy_meV_per_magnetic_atom": 62}]}, "ground_state": {"method": "r²SCAN", "program": "dft", "energy_above_hull_meV_per_atom": 134}, "notes_on_the_results": {"notes": ["By their coarse meshes of k-points, the list's energies can be several meV off.", "The polarisation is averaged over about 0.1 eV, and is negative since it favours the minority spin.", "The magnetic order is undecided, since the lowest states are too close to rank with confidence. One of them has opposed spins and no net moment, and the values are for another. The pairs that F bridges at over 140° are Cu–F–Cu at 4.07 Å (154°).", "This is the lowest state found from 14 collinear starts. The list's distances and energies, per Cu, are from rougher runs with fewer k-points, on the structure relaxed from parallel spins. With the full k-points, and relaxed only where that promised a gain, the best other state lies 0.6 meV per Cu higher. The list leaves out further states, from +0.2 up.", "It is a half-metal, with its gap in the majority spin."]}}